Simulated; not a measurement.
{"formula": "Se2O5", "space_group": "P2_1/c", "property": "point defect", "of": {"defect": "O vacancy", "site": ["O", "4e", 0.2082, 0.6098, 0.8777]}, "method": {"name": "HSE06 supercell at one k-point, with the atoms held where r²SCAN+rVV10 left them after a search in PBEsol, and corrected for its size", "program": "VASP 6.6.1, with our DFT code for the band gap and the permittivities, and pydefect 0.10.1 for the correction", "known_error": "Seven anion vacancies' levels were 0.5 eV from measured ones on average."}, "notes": ["VASP then ran HSE06 on six of the defect's structures and on the perfect cell, with the atoms held. Those are the states that were stable in r²SCAN or might become so, and the hybrid hasn't tested any other charge. The valence-band top is the perfect cell's highest level, moved by r²SCAN's step from its k-point to the true top, and the gap of 4.7 eV is HSE06's by our DFT code.", "Only the nearest neighbours are listed, so longer bonds may be left out.", "The remaining notes are on the crystal's structure and ground state.", "The gap in r²SCAN+rVV10 is typically 20 to 30% too narrow, by our tests."], "caution": "Some of these results are doubtful; see the notes after them.", "values": {"host_band_gap_eV": 4.68, "stable_charges": [2, 0, -2], "transition_levels": [{"charges": "+2/0", "above_valence_band_eV": 0.94, "below_conduction_band_eV": 3.73}, {"charges": "0/-2", "above_valence_band_eV": 3.0, "below_conduction_band_eV": 1.68}]}, "structure": {"cell": {"a": 4.494, "b": 6.956, "c": 13.59, "beta": 92.37}, "sites": [["Se", "4e", 0.0015, 0.2033, 0.1291], ["Se", "4e", 0.1483, 0.2483, 0.8618], ["O", "4e", 0.2082, 0.6098, 0.8777], ["O", "4e", 0.2073, 0.154, 0.0384], ["O", "4e", 0.2062, 0.7567, 0.6408], ["O", "4e", 0.2332, 0.5167, 0.3446], ["O", "4e", 0.2476, 0.2103, 0.2294]], "relaxed_in": "r²SCAN+rVV10", "starting_structure": "a measured one from the Crystallography Open Database"}, "ground_state": {"method": "r²SCAN+rVV10", "program": "our DFT code", "energy_above_hull_meV_per_atom": 80, "magnetic_order": "none"}, "notes_on_the_results": {"notes": ["From another starting structure this defect rearranged the whole cell, so a lower form exists, its energies are upper limits, and its levels may be wrong.", "Charges from +2 to −2 were calculated, in a supercell of 112 atoms whose images lie 11.4 Å apart. There, at one mean-value k-point, away from Γ, VASP relaxed about 17 defect structures with PBEsol, and then, with r²SCAN+rVV10, the best at each charge that the defect held. A relaxation stops, often at its first step in the second functional, once it is predicted to gain under 4 meV more in the first or 8 meV in the second, and that gain is counted. One that runs out of steps may have up to 50 meV left. The size correction (after Kumagai and Oba) uses a static permittivity of 3.0 to 14.2 by axis. Of three sites it is on the one that is lowest at a charge of 0, by 0.06 and 0.13 eV in PBEsol. Its other charges were started only there, and on another site its levels may differ. Of the five sites that O has, only three were calculated.", "As the Fermi level rises through the gap, the defect's charge goes from +2 to 0, then −2. (+2/0) lies 0.94 eV above the valence-band top and 3.73 eV below the conduction-band bottom. It takes more than one electron at once (negative U), and there the charge +1 lies 0.39 eV higher. (0/−2) lies 3.00 eV above the valence-band top and 1.68 eV below the conduction-band bottom. It takes more than one electron at once (negative U), and there the charge −1 lies 0.87 eV higher.", "Counting from the valence-band top, the study from r²SCAN+rVV10's energies, in the same gap, has (+2/0) at 0.90 eV; (0/−2) at 2.80 eV.", "At a charge of 0, its nearest Se (at first 1.61 Å away) moves about 0.2 Å inwards. At a charge of −2, one O atom nearby moves 1.3 Å, and then has 1 Se at 1.71 Å, while 2 other O atoms move 0.9 to 1.1 Å. At a charge of +2, one Se atom nearby moves 1.0 Å away from the site, and then has 4 O at 1.60 to 1.80 Å.", "At a charge of 0, HSE06 leaves a force of 0.9 eV/Å, net of any in the perfect cell, on an atom, so that state might gain up to some tenths of an eV by relaxing.", "Where this defect's charge is −2, an atom has left its site, or a carrier lies some way off, so the defect has no clear centre. The size correction's point charge is then put at whichever of several places, among the defect's parts, makes the correction largest. One point charge describes so extended a defect only roughly, so that energy and its levels are less sure.", "HSE06 often makes so wide a gap too narrow, by a few tenths of an eV or, in the widest, by over 2 eV, so levels may lie further from one edge or both than is given, and one just inside the true gap may be missed.", "At +2 the search also started with the cation that has lost its O bonded to another anion nearby. The sites were compared without such starts, which only the reported one had. Where that left a charge with several likely forms, r²SCAN+rVV10 relaxed each, and chose among them. At +1 the hybrid was also run on a form or spin that lay a little higher, and took the lower by its own energies. A lower form that none of the starts leads to isn't ruled out.", "The remark that a lower form exists rests on a run at a charge of −4, beyond the charges that were calculated here. So a further charge may be stable, but that doesn't show a lower form at any of these.", "The remaining notes are on the crystal's structure and ground state.", "Learned potentials relaxed some other structures of this formula and put them higher, and DFT didn't calculate them, so one may still be lower."]}, "run_times": {"this_property": ["Our DFT code, r²SCAN single point, 2 runs (28 atoms): 18 s (24 k-points) and 27 s (96 k-points) on 4 vCPUs (Intel Xeon 6975P-C).", "Our DFT code, r²SCAN single point with band energies (28 atoms, 24 k-points, bands at 59 k-points): 3 s on one H100 GPU.", "Our DFT code, r²SCAN single point with band energies, 4 runs (28 atoms): from 24 s (24 k-points, bands at 23 k-points) to 48 s (70 k-points, bands at 4 k-points) on 4 vCPUs (Intel Xeon), summing to 2.4 min.", "Our DFT code, HSE06 single point with band energies (28 atoms, 18 k-points, bands at 4 k-points): 2.5 min on 16 vCPUs (AMD EPYC).", "Our DFT code, r²SCAN DFPT Γ-point phonons, permittivity and Born charges with their ground state (28 atoms, 24 k-points, further k-points of its own for the field's response): 80 s on 16 vCPUs (AMD EPYC).", "pydefect, finite-size charge corrections, 22 runs: 2 to 5 s each on 4 vCPUs, summing to 70 s.", "Its runs, timed or not, include those on the perfect crystal, and the semilocal search for the defect's structures."]}}